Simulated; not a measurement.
{"formula": "YSc5Ir6", "space_group": "Cmmm", "property": "Mössbauer parameters", "of": {"nucleus": "193Ir"}, "method": {"name": "r²SCAN", "program": "dft", "known_error": "These runs use's own PAW data, which differ from the ground state's."}, "notes": ["Spin–orbit coupling is left out, which can move the gradients at and beside Ir. In our tests it moved some heavy elements' by next to nothing, and Bi's in Bi₂Se₃ by over half."], "caution": "Some of these results are doubtful; see the notes after them.", "values": {"sites": {"Ir1": {"isomer_shift_mm_per_s": 1.2, "quadrupole_splitting_mm_per_s": -0.95, "Vzz_1e21_V_per_m2": -5.69, "asymmetry": 0.73, "Vzz_axis": "along b"}, "Ir2": {"isomer_shift_mm_per_s": 1.13, "quadrupole_splitting_mm_per_s": 1.16, "Vzz_1e21_V_per_m2": 7.38, "asymmetry": 0.37, "Vzz_axis": "at 39° to its shortest bond (to Sc)"}}, "mean_isomer_shift_mm_per_s": 1.15}, "structure": {"cell": {"a": 4.548, "b": 13.655, "c": 6.624}, "sites": [["Y", "2a", 0, 0, 0], ["Sc", "2d", 0, 0, 0.5], ["Sc", "4i", 0, 0.3313, 0], ["Sc", "4j", 0, 0.3329, 0.5], ["Ir", "4l", 0, 0.5, 0.2607], ["Ir", "8n", 0, 0.1697, 0.2552]], "relaxed_in": "r²SCAN", "starting_structure": "a calculated one from the Alexandria database"}, "ground_state": {"method": "r²SCAN", "program": "dft", "energy_above_hull_meV_per_atom": 30, "magnetic_order": "none"}, "notes_on_the_results": {"notes": ["The parameters are for atoms at rest. Velocities are for the γ ray of 73 keV. The splitting has the sign of eQVzz, for the ground level's tabulated quadrupole moment Q of +751 mb (Stone, IAEA, INDC(NDS)-0833, 2021). A site's number counts its element's sites in the structure's order.", "At Ir1, a coarser mesh of k-points changes the quadrupole splitting by 0.14 mm/s.", "At Ir2, a coarser mesh of k-points changes the quadrupole splitting by 0.17 mm/s.", "By Löwdin's projections in the DFT code, Ir1's d orbitals hold 8.13 electrons, and dxy + dx²−y² − (dxz + dyz)/2 − dz² is +0.03, with z along the axis of Vzz; Ir2's d orbitals hold 8.13 electrons, and dxy + dx²−y² − (dxz + dyz)/2 − dz² is −0.03, with z along the axis of Vzz. These counts move charge from anions to cations, so they compare only between sites with like neighbours, and to about 0.03 electron. A positive imbalance makes Vzz more positive, but uneven p orbitals, which aren't counted, often outweigh it.", "The isomer shift is against Ir metal, from the density at the nucleus by a straight line that is fitted to the measured shifts of 7 sites. So few sites make the known error itself unsure, and five of them are complex ions, which we calculated in salts of our own choice."]}, "run_times": {"this_property": ["r²SCAN single point with electric field gradients (12 atoms, 900 k-points): 76 s on 4 vCPUs (Intel Xeon).", "r²SCAN single point with electric field gradients on a coarser k-mesh as a check (12 atoms, 432 k-points): 68 s on 4 vCPUs (Intel Xeon).", "r²SCAN single point (12 atoms, 432 k-points): 68 s on 4 vCPUs (Intel Xeon).", "Together these used 14 vCPU-minutes."]}}